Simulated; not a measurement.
{"formula": "BiOI", "space_group": "P4/nmm", "property": "the optical frequencies, with the atoms that move in each", "method": {"name": "lattice dynamics at Γ, starting from the crystal as relaxed in r²SCAN", "program": "our DFT code", "run_in": "r²SCAN", "as_run": ["Our DFT code calculated the vibrations at Γ by perturbation theory in r²SCAN, for the relaxed crystal."], "in_general": "The harmonic frequencies at the zone centre of the primitive cell are calculated in the ground state's own method and magnetic order, for a metal or an insulator. They leave out the longitudinal shift, anharmonicity and the rest of the zone, so they can't show that a crystal is stable. Against 15 or more crystals' measurements, r²SCAN's and HSE06's highest frequency was typically 2 or 3% off, more if soft. Our DFT code gives the force constants, or VASP the forces on displaced atoms, from which our own scripts take them. The scripts impose the crystal's symmetry and the acoustic sum rule, and find the modes."}, "notes": ["Our DFT code calculated the vibrations at Γ by perturbation theory in r²SCAN, for the relaxed crystal."], "values": {"lowest_optical_vibration_at_Γ_in_cm⁻¹": 38, "highest_vibration_at_Γ_without_the_longitudinal_shift_in_cm⁻¹": 450}, "structure": {"origin_choice": 2, "cell": {"a": 4.005, "c": 9.614}, "sites": [["Bi", "2c", 0.25, 0.25, 0.1267], ["O", "2a", 0.75, 0.25, 0], ["I", "2c", 0.25, 0.25, 0.6794]], "relaxed_in": "r²SCAN", "starting_structure": "a measured one from the Crystallography Open Database"}, "notes_on_the_results": {"notes": ["Optical vibrations at Γ in cm⁻¹, each with the element that has the largest share of its kinetic energy: 38 (×2, 61% I), 48 (×2, 69% I), 63 (×2, 69% Bi), 83 (93% I), 97 (64% I), 154 (93% Bi), 238 (×2, 95% O), 361 (100% O), 395 (×2, 100% O), 450 (94% O). In a polar crystal these are the transverse frequencies.", "Each element's frequency in cm⁻¹, if one of its atoms moved in every primitive cell, all in step, with the other atoms held, as a root mean square over sites and directions: Bi 89, O 351 and I 65. The root mean square of all the frequencies at Γ, with the three acoustic ones as zero, is 213 cm⁻¹."]}, "run_times": {"this_calculation": ["Our DFT code, r²SCAN DFPT Γ-point phonons with their ground state (6 atoms, 100 k-points): 67 s on 4 vCPUs (Intel Xeon)."]}}